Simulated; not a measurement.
{"formula": "Au4InGe", "space_group": "C2/m", "property": "plasma frequency and Fermi velocity", "method": {"name": "r²SCAN", "program": "The DFT code and BoltzTraP2 26.3.1", "known_error": "In our tests on 28 metals, its plasma frequencies missed the measured ones by 13% in the median and were mostly too high, most of all in the magnets Fe and FeSn, at 1.7 and 2.6 times the measured."}, "notes": ["BoltzTraP2 interpolated the bands from 15814 irreducible k-points. The sums over the Fermi surface are at 300 K, without spin–orbit coupling. The plasma frequency is Drude's, unscreened. All electrons are taken to have one mean free path λ, which isn't calculated. Correlations that make electrons heavier are left out."], "values": {"plasma_frequency_eV": 4.37, "rms_fermi_velocity_1e5_m_per_s": 7.15, "resistivity_times_mean_free_path_1e-16_ohm_m2": 19.5, "lowest_plasma_frequency_eV": 3.42, "highest_plasma_frequency_eV": 5.14, "resistivity_times_mean_free_path_along_best_axis_1e-16_ohm_m2": 14.5, "resistivity_times_mean_free_path_along_worst_axis_1e-16_ohm_m2": 29.7}, "structure": {"cell": {"a": 10.748, "b": 7.475, "c": 6.096, "beta": 99.39}, "sites": [["Au", "4g", 0, 0.1871, 0], ["Au", "4i", 0.2247, 0, 0.1855], ["Au", "8j", 0.1226, 0.2924, 0.4337], ["In", "4i", 0.1712, 0, 0.7255], ["Ge", "4i", 0.4558, 0, 0.1943]], "relaxed_in": "r²SCAN", "starting_structure": "a calculated one from the Alexandria database"}, "ground_state": {"method": "r²SCAN", "program": "dft", "energy_above_hull_meV_per_atom": 69, "magnetic_order": "none"}, "notes_on_the_results": {"notes": ["The plasma frequency is 5.14 eV along [10−1], 4.39 at 27° from the normal to the ab plane and 3.42 along b, with a root mean square of 4.37. On their own k-mesh, these sums have 0.29 states per eV and atom at the Fermi level.", "The resistivity times λ is 14.5 × 10⁻¹⁶ Ω m² at 2° from [10−1], 19.4 at 29° from the normal to the ab plane and 29.7 along b, with a harmonic mean of 19.5."]}, "run_times": {"this_property": ["r²SCAN single point with band energies, 35 runs (12 atoms, 192 k-points): from 24 s (bands at 95 k-points) to 2.0 min (bands at 906 k-points) on 16 vCPUs, summing to 41 min.", "BoltzTraP2, band interpolation and Boltzmann transport, 4 runs (12 atoms): from 3 s (4 bands, 95 irreducible k-points) to 21 s (6 bands, 1,902 irreducible k-points) on 4 vCPUs (AMD EPYC), summing to 40 s.", "BoltzTraP2, band interpolation and Boltzmann transport, 2 runs (12 atoms, 6 bands): 81 s (5,440 irreducible k-points) and 16 min (15,814 irreducible k-points) on 32 vCPUs.", "Together these used 20 vCPU-hours."]}}